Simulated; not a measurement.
{"formula": "MgZr2Sn", "space_group": "P4/mmm", "property": "orbital make-up of the electronic states", "method": {"name": "r²SCAN, with Löwdin's projections of the states", "program": "our DFT code", "known_error": "In our tests on 61 crystals, our DFT code and VASP agreed within 0.05 eV on a centre and 1 point on a share nine times in ten, but another choice of orbitals often changes a share by 10 to 60% of itself, and typically moves a centre by 0.1 eV, or by 0.3 for an early metal's d and 0.7 for a metal's p."}, "notes": ["Our DFT code projects the states on free atoms' orbitals, made orthogonal by Löwdin's method, and our own script averages over energy, so counts and shares are approximate.", "A shell's centre is the mean energy of the middle 80% of its filled states, over all its element's atoms, and its marks are the means around their 10% and 90% points. Its count includes its share of the bonds, so a formally empty shell has one too.", "Energies are from the Fermi level, and states are counted down to −17 eV. A shell may have gaps between its marks, so its centre is a mean and needn't be a level. Weight in a distant band can pull a mark far out, and the centre too.", "Densities of states are of both spins, and are converged to about 5%, except beside narrow peaks and in dips. Those at the Fermi level are averaged over about 0.1 eV, so beside a steep edge they take in its tail.", "The rest of the states lies in shells that aren't named, such as most elements' outer s, or in no orbital, as between the atoms. Most metals' empty p shells aren't projected on, so their neighbours' counts and shares take in part of that weight.", "These states are calculated without spin–orbit coupling, which would split Sn 5p."], "values": {"filled_shells": {"Zr 4d": {"electrons_per_atom": 3.3, "centre_eV": -1.53, "lower_mark_eV": -4.1, "upper_mark_eV": -0.3}, "Sn 5s": {"electrons_per_atom": 1.4, "centre_eV": -8.15, "lower_mark_eV": -8.9, "upper_mark_eV": -5.6}, "Sn 5p": {"electrons_per_atom": 3.4, "centre_eV": -2.95, "lower_mark_eV": -4.7, "upper_mark_eV": -1.2}}, "states_at_the_fermi_level_per_eV_per_atom": 0.81, "mean_states_per_eV_per_atom_in_ranges_from_the_fermi_level": {"−1.5 to 0 eV": 0.78, "−0.3 to 0 eV": 0.76, "0 to 0.3 eV": 0.73, "0 to 1.5 eV": 0.64}, "shares_at_the_fermi_level_percent": {"Zr 4d": 79, "Sn 5p": 6, "the rest": 15}, "states_at_the_fermi_level_per_eV_per_atom_of_its_element": {"Zr 4d": 1.27, "Sn 5s": 0.012, "Sn 5p": 0.18}}, "structure": {"cell": {"a": 4.387, "c": 4.521}, "sites": [["Mg", "1a", 0, 0, 0], ["Zr", "2e", 0, 0.5, 0.5], ["Sn", "1c", 0.5, 0.5, 0]], "relaxed_in": "r²SCAN", "starting_structure": "a calculated one from the Alexandria database"}, "ground_state": {"method": "r²SCAN", "program": "our DFT code", "energy_above_hull_meV_per_atom": 88, "magnetic_order": "none"}, "notes_on_the_results": {"notes": ["Within 1.5 eV of the Fermi level the density of states, per eV and atom and averaged over about 0.1 eV, is highest (1.03) at −1.05 eV. It stays above half of that from −2.83 to +0.47 eV, which reaches beyond those 1.5 eV. Within 1.5 eV of the Fermi level it is lowest (0.44) at +0.75 eV."]}, "run_times": {"this_property": ["Our DFT code, r²SCAN single point with density of states (4 atoms, 8×8×8 k-mesh, 15×15×15 k-mesh for the density of states): 25 s on 4 vCPUs (Intel Xeon)."]}}